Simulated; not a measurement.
{"formula": "CuAuZn2", "space_group": "Fm-3m", "property": "Seebeck coefficient against doping and temperature", "of": {"carriers": "electrons"}, "method": {"name": "Boltzmann equation at a constant relaxation time, on HSE06's bands with spin–orbit coupling, as our own script fitted them to its levels and r²SCAN's", "program": "The DFT code and BoltzTraP2 26.3.1", "known_error": "In our tests on five undoped semimetals at 300 K, it had the wrong sign in two, and missed the measured coefficients by 8 to 79 μV/K, while it gave another, Fe₂VAl, a false gap of about 1 eV. In later tests with the DFT code on ScAs and WSi₂, whose bands overlap by over 1 eV, it had the right signs, and missed their small coefficients by up to 7 μV/K. Our only test on a doped crystal whose bands overlap by over 0.1 eV in r²SCAN was Cu₃SbSe₄, which is really a semiconductor, and there it missed measured coefficients by up to 370 μV/K."}, "notes": ["Each mass is that of one parabolic band with as many electrons and the same conductivity or Seebeck coefficient. Those are of the electrons alone, and count the undoped crystal's own among them. The Seebeck mass is null where no such band was found.", "While one sign of carrier conducts, the coefficient depends on how the relaxation time changes with energy, and not on its length. The second set of values has scattering in proportion to the density of states, which in doped crystals missed measurements by more, nearly always falling short, and sometimes had the wrong sign. Among undoped semimetals it had the measured sign in CoSi, NbP, NbAs, TaAs and ScAs, but on r²SCAN's bands not in Fe₂VAl.", "Doping only moves the Fermi level in the static crystal's bands, which is crude at 10²¹ per cm³. Phonon drag and polarons are left out, and whether the crystal can be so doped or so heated isn't calculated.", "The remaining notes are on the crystal's structure and ground state.", "A real form can lie above another if it is made at high pressure or temperature. DFT can also misrank two forms, as r²SCAN puts rutile above anatase, and hcp Co above bcc."], "caution": "Some of these results are doubtful; see the notes after them.", "values": {"seebeck_coefficient_microvolt_per_K": null}, "structure": {"cell": {"a": 6.094}, "sites": [["Cu", "4a", 0, 0, 0], ["Au", "4b", 0.5, 0.5, 0.5], ["Zn", "8c", 0.25, 0.25, 0.25]], "relaxed_in": "r²SCAN", "starting_structure": "a measured one from the Crystallography Open Database"}, "ground_state": {"method": "r²SCAN", "program": "dft", "energy_above_hull_meV_per_atom": 15, "magnetic_order": "none"}, "notes_on_the_results": {"notes": ["The fit to HSE06's levels misses by more than our check allows. The interpolation misses further points by about 17 meV, which is more than our check allows. So the figures are only a guide, and aren't counted as this crystal's values.", "The bands are r²SCAN's, corrected by a fit to HSE06's own levels at 87 k-points. Near the edges the fit misses a point that is left out of it by about 64 meV, on average.", "The bands have an overlap of 6.01 eV, against an overlap of 5.38 eV in r²SCAN with spin–orbit coupling. A narrow gap or an overlap can change much with the method, and these results with it.", "Within 0.3 eV of their bottom, the conduction bands have minima at W (6 valleys). Near the valence band's top the fit misses one of HSE06's own levels by 35 meV. Valleys with a barrier of under 15 meV between them count as one.", "BoltzTraP2 interpolated the bands from 696 k-points that symmetry leaves distinct, and misses further points in and around the overlap by about 17 meV.", "If the real crystal has a gap, even HSE06 may leave it too narrow or closed, since the structure was relaxed without one, which can move the bonds that set it.", "The undoped crystal's own electrons and holes change the coefficient by 10 μV/K or more up to 10²¹ per cm³ at 300 K, up to 10²¹ at 600 K and up to 10²¹ at 900 K, and the second set's often at heavier doping and lower temperature too. Those values hang on the overlap, and on giving electrons and holes the same relaxation time.", "The undoped values hang on the overlap, and the coefficient above all on the assumption that electrons and holes have the same relaxation time.", "No doping that was calculated gives the coefficient the carriers' own sign, so they have no power factor.", "The remaining notes are on the crystal's structure and ground state.", "The crystal lies 15 meV per atom above another structure of this formula, one from Alexandria in space group I-4m2."]}, "run_times": {"this_property": ["r²SCAN+SOC single point with band energies, 4 runs (4 atoms, 1,024 k-points): from 12 s (bands at 10 k-points) to 17 s (bands at 44 k-points) on 4 vCPUs (AMD EPYC), summing to 58 s.", "r²SCAN+SOC single point with band energies, 5 runs (4 atoms, 1,024 k-points): from 10 s to 13 s (both of those: bands at 128 k-points) on 16 vCPUs (AMD EPYC), summing to 58 s.", "Gaussian-process model of a hybrid's correction to the bands, 5 runs: 2 to 3 s each on 4 vCPUs, summing to 13 s.", "HSE06+SOC single point with band energies, 4 runs (4 atoms, 5×5×5 k-mesh, light settings): from 3.9 min (bands at 18 k-points) to 8.0 min (bands at 23 k-points) on 16 vCPUs (AMD EPYC), summing to 21 min.", "BoltzTraP2, band interpolation and Boltzmann transport (4 atoms, 12 bands, 696 irreducible k-points): 55 s on 4 vCPUs (AMD EPYC).", "BoltzTraP2, band interpolation and search for valleys (4 atoms, 12 bands, 696 irreducible k-points): 45 s on 4 vCPUs (AMD EPYC).", "Together these used 5.9 vCPU-hours."]}}